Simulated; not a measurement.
{"formula": "NiF2", "space_group": "P4_2/mnm", "property": "dielectric response", "method": {"name": "PBEsol+U (U = 6.2 eV on Ni) perturbation theory, at 0 K, in its magnetic order", "program": "dft", "known_error": "In our tests of PBEsol on magnetic insulators, nearly all with a U, the electronic permittivity was typically 17% above the measured one (17 crystals, whose mean errors ran from 5 to 40%), and the static one typically 15% off, mostly too high, and at worst by about 43% (19, many measured at room temperature)."}, "notes": ["The indices and the reflectance, at normal incidence, hold well below the gap and above the vibrations, and the polarisability is by Clausius and Mossotti's relation. A single permittivity is a mean over directions, and the single index and the reflectance follow from the mean electronic permittivity. The principal indices are listed lowest first, and the birefringence is their spread.", "Tensors have x along a and y in the plane of a and b, and a Born tensor is that of the atom at its site's listed position, with a row for each direction of the field.", "The listed frequencies are harmonic, at Γ and transverse, with each degenerate set given once. Stability away from Γ wasn't calculated.", "The remaining notes are on the crystal's structure and ground state.", "In our tests on five chlorides and bromides, the gap in r²SCAN with a U was up to 1.5 eV too narrow. We have tested no fluoride, whose gap may be several eV too narrow.", "r²SCAN+U can choose the wrong magnetic order, or give one to a crystal that really has none."], "structure": {"cell": {"a": 4.66, "c": 3.084}, "sites": [["Ni", "2a", 0, 0, 0], ["F", "4f", 0.3035, 0.3035, 0]], "relaxed_in": "r²SCAN+U (U = 2.4 eV on Ni)", "starting_structure": "a measured one from the Crystallography Open Database"}, "values": {"static_permittivity": 5.24, "electronic_permittivity": 2.65, "ionic_permittivity": 2.59, "refractive_index": 1.63, "principal_refractive_indices": [1.616, 1.616, 1.654], "birefringence": 0.037, "reflectance_below_the_gap": 0.057, "electronic_polarisability_Å3_per_formula_unit": 2.85, "static_permittivity_tensor": [[5.23, 0, 0], [0, 5.23, 0], [0, 0, 5.28]], "electronic_permittivity_tensor": [[2.61, 0, 0], [0, 2.61, 0], [0, 0, 2.74]], "born_charges_e": [{"site": "Ni", "mean": 2.16, "tensor": [[2.08, 0.19, 0], [0.19, 2.08, 0], [0, 0, 2.32]]}, {"site": "F", "mean": -1.08, "tensor": [[-1.04, -0.47, 0], [-0.47, -1.04, 0], [0, 0, -1.16]]}], "infrared_active_frequencies_cm-1": [216, 282, 367, 432], "permittivity_that_each_adds": [0.73, 0.16, 0.85, 0.86], "other_optical_frequencies_cm-1": [64, 155, 248, 303, 389, 402, 525], "highest_polar_longitudinal_frequency_cm-1": 539}, "measured": ["Measured: refractive index 1.56."], "ground_state": {"method": "r²SCAN+U", "program": "dft", "energy_above_hull_meV_per_atom": 0, "magnetic_order": "antiferromagnetic"}, "notes_on_the_results": {"notes": ["Perturbation theory here doesn't take r²SCAN+U with spin, so the crystal was relaxed again in PBEsol+U, with a U of 6.2 eV on Ni. These results are for that crystal, and the structure that is given is the one from which it began. The new cell is 0.3% larger, and its gap on the k-mesh is 4.89 eV.", "Of the 2.59 that the ions add to the mean permittivity, 0.86 comes from the vibration at 432 cm⁻¹ (kinetic energy 80% F and 20% Ni), 0.85 from that at 367 cm⁻¹ (61% F and 39% Ni) and 0.73 from that at 216 cm⁻¹ (76% F and 24% Ni). The polar vibrations' mean frequency, weighted by what each adds and taken over inverse squares, is 302 cm⁻¹.", "The lowest optical vibration's kinetic energy is 100% F, and the highest one's 100% F.", "The structure's symmetry forbids piezoelectricity."]}, "run_times": {"this_property": ["PBEsol+U single point, 2 runs (6 atoms, spin-polarised): 3 s (128 k-points) and 7 s (512 k-points) on 4 vCPUs (AMD EPYC).", "PBEsol+U relaxation (6 atoms, 128 k-points, spin-polarised, 5 steps): 9 s on 4 vCPUs (AMD EPYC).", "PBEsol+U single point with band energies, 2 runs (6 atoms, 512 k-points, spin-polarised): 8 s (bands at 30 k-points) and 11 s (bands at 166 k-points) on 4 vCPUs (AMD EPYC).", "PBEsol+U DFPT Γ-point phonons, permittivity and Born charges with their ground state (6 atoms, 128 k-points, spin-polarised): 64 s on 4 vCPUs (AMD EPYC).", "Together these used 6.8 vCPU-minutes."]}}